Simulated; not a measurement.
{"formula": "Sc2Ni4Al3", "space_group": "Cmce", "property": "Bader charges", "method": {"name": "r²SCAN, with Bader's analysis of the density", "program": "our DFT code", "known_error": "In our tests on over 100 crystals, our DFT code's and VASP's mean charges of an element differed by 0.01 e in the median, and by about 0.3 e at most, in perchlorates, where our DFT code's match a calculation with all the electrons."}, "notes": ["Sites are numbered by element in the order of the structure's list, and are given only where an element's atoms differ by 0.05 e or more.", "A Bader charge is not an oxidation state: in a salt it's usually smaller, and in an alloy it also counts how the atoms share the space.", "Our own script averages the atoms' charges, and gives any maximum of the density on a bond between two like atoms of a non-metal or metalloid to those atoms.", "Electrons between the atoms, as in an electride, count as an atom's unless the density has a maximum there."], "values": {"mean_charges_e": {"Sc": 1.57, "Ni": -1.89, "Al": 1.47}, "charges_of_unlike_sites_e": {"Ni1": -1.54, "Ni2": -2.23}, "mean_basin_volumes_Å3": {"Sc": 11.1, "Ni": 20.5, "Al": 8.3}}, "structure": {"cell": {"a": 5.24, "b": 14.736, "c": 6.68}, "sites": [["Sc", "8f", 0, 0.1019, 0.4121], ["Ni", "8e", 0.25, 0.4281, 0.25], ["Ni", "8f", 0, 0.1678, 0.0157], ["Al", "4a", 0, 0, 0], ["Al", "8e", 0.25, 0.263, 0.25]], "relaxed_in": "r²SCAN", "starting_structure": "a calculated one from the Alexandria database"}, "ground_state": {"method": "r²SCAN", "program": "our DFT code", "energy_above_hull_meV_per_atom": 53, "magnetic_order": "none"}, "run_times": {"this_property": ["Our DFT code, r²SCAN single point with Bader charges (18 atoms, 420 k-points): 31 s on 16 vCPUs (AMD EPYC)."]}}